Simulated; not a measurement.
{"formula": "PtZn3", "space_group": "I4/mmm", "property": "phonon-limited electrical resistivity", "method": {"name": "Harmonic phonons and their coupling to the electrons by linear response in PBEsol, with spin–orbit coupling, and then the Boltzmann equation, whose result our own script scales to the converged plasma energy", "program": "dft", "known_error": "In our tests on 16 heavy metals it gave 0.6 to 1.3 times the measured resistivities, and typically 0.85 times."}, "notes": ["The mesh of phonons stands for a supercell 11 Å wide. The electrons' smearing of 0.4 eV, with which the phonons were calculated, can hide a weak charge-density wave. For the sums over the Fermi surface, the phonons and their coupling were interpolated onto a much denser mesh.", "The resistivity that is given without an axis is the inverse of the conductivity's mean over directions, the mean free path is a mean too, and the plasma energy a root mean square.", "In our tests on 19 superconductors, which were without spin–orbit coupling, λ in PBEsol missed the value inferred from experiment by a factor of 1.4 on average.", "It's in PBEsol since we don't run r²SCAN's linear response with spin–orbit coupling."], "caution": "Some of these results are doubtful; see the notes after them.", "structure": {"cell": {"a": 3.74, "c": 7.966}, "sites": [["Pt", "2a", 0, 0, 0], ["Zn", "2b", 0, 0, 0.5], ["Zn", "4d", 0, 0.5, 0.25]], "relaxed_in": "r²SCAN", "starting_structure": "a calculated one from the Materials Project"}, "values": {"resistivity_300K_microohm_cm": 11, "resistivity_by_axis_300K_microohm_cm": {"a": 9.1, "c": 17}, "resistivity_rise_300K_percent_per_K": 0.35, "resistivity_77K_microohm_cm": 2.2, "resistivity_of_8nm_wire_along_best_of_three_axes_300K_microohm_cm": 22, "current_weighted_mean_free_path_300K_nm": 12, "drude_lifetime_300K_fs": 11, "electronic_thermal_conductivity_by_wiedemann_franz_300K_W_per_m_K": 69, "plasma_energy_eV": 6.3, "plasma_energy_by_axis_eV": {"a": 6.9, "c": 4.9}, "root_mean_square_fermi_speed_1e6_m_per_s": 0.96, "states_of_both_spins_at_fermi_level_per_eV_per_atom": 0.23, "electron_phonon_coupling_lambda": 0.35, "transport_electron_phonon_coupling": 0.38, "phonon_energy_below_which_half_of_the_transport_coupling_lies_meV": 9.6, "phonon_energy_below_which_half_of_the_resistivity_at_77K_lies_meV": 8.9}, "ground_state": {"method": "r²SCAN", "program": "dft", "energy_above_hull_meV_per_atom": 0, "magnetic_order": "none"}, "notes_on_the_results": {"notes": ["The values aren't for the structure given, but for the one to which it relaxes again in PBEsol without spin–orbit coupling, where its volume is 1.3% smaller.", "In μΩ cm, the resistivity is 1207 times the transport coupling, λ_tr, over the square of the plasma energy in eV, times 0.98 for how fully 300 K excites the phonons, and times 0.95 for the rest: the current favours the states that scatter least, and the bands change within kT of the Fermi level. The rise with temperature and the value at 77 K are by Ziman's formula, which at 77 K lay 10 to 80% above the full Boltzmann equation in our tests.", "The wire is a square one along a, the best of three directions at right angles, whose walls scatter every electron diffusely. Wires in other directions may differ: in our two tests on cubic metals, they gave up to 7% more in NiAl, and about twice as much in ReO₃.", "The mean free path isn't scaled to the converged plasma energy, and its convergence with the mesh for the Fermi surface wasn't checked. With an eighth of the points on the mesh for the Fermi surface, the resistivity comes out 1% lower, and the wire's differs by under 1%. The full mesh's density of states is within 3% of the converged one. The phonons' own mesh wasn't refined. The phonons were calculated directly at none of the wavevectors that would double the primitive cell, so an instability there could be missed.", "The remaining notes are on the crystal's structure and ground state.", "Learned potentials relaxed some other structures of this formula and put them higher, and DFT didn't calculate them, so one may still be lower."]}, "run_times": {"this_property": ["PBEsol single point (4 atoms, 147 k-points): 6 s on 4 vCPUs (Intel Xeon).", "PBEsol relaxation, 2 runs (4 atoms): 10 s (800 k-points, 5 steps) and 26 s (3,888 k-points, 6 steps) on 4 vCPUs (Intel Xeon).", "PBEsol+SOC DFPT electron–phonon coupling with its ground state, Boltzmann resistivity and Eliashberg equations (4 atoms, 9×9×9 k-mesh, 3×3×3 q-mesh, 22×22×22 fine k- and q-mesh): 57 min on 60 vCPUs (Intel Xeon).", "Together these used 57 vCPU-hours."]}}